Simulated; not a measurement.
{"formula": "Y2ScSb2", "space_group": "P4/mbm", "property": "orbital make-up of the electronic states", "method": {"name": "r²SCAN+rVV10, with Löwdin's projections of the states", "program": "our DFT code", "known_error": "In our tests on 61 crystals, our DFT code and VASP agreed within 0.05 eV on a centre and 1 point on a share nine times in ten, but another choice of orbitals often changes a share by 10 to 60% of itself, and typically moves a centre by 0.1 eV, or by 0.3 for an early metal's d and 0.7 for a metal's p."}, "notes": ["Our DFT code projects the states on free atoms' orbitals, made orthogonal by Löwdin's method, and our own script averages over energy, so counts and shares are approximate.", "A shell's centre is the mean energy of the middle 80% of its filled states, over all its element's atoms, and its marks are the means around their 10% and 90% points. Its count includes its share of the bonds, so a formally empty shell has one too.", "Energies are from the Fermi level, and states are counted down to −17 eV. A shell may have gaps between its marks, so its centre is a mean and needn't be a level. Weight in a distant band can pull a mark far out, and the centre too.", "Densities of states are of both spins, and are converged to about 5%, except beside narrow peaks and in dips. Those at the Fermi level are averaged over about 0.1 eV, so beside a steep edge they take in its tail.", "The rest of the states lies in shells that aren't named, such as most elements' outer s, or in no orbital, as between the atoms. Most metals' empty p shells aren't projected on, so their neighbours' counts and shares take in part of that weight.", "The d shells of Y and Sc are wide enough to take in part of the neighbours' states, so their weight in the filled states and at the Fermi level can be too high.", "These states are calculated without spin–orbit coupling, which would split Sb 5p."], "caution": "The crystal's structure or ground state is in some doubt; see the notes after the results.", "structure": {"cell": {"a": 7.928, "c": 4.212}, "sites": [["Y", "4g", 0.1547, 0.6547, 0], ["Sc", "2b", 0, 0, 0.5], ["Sb", "4h", 0.3487, 0.8487, 0.5]], "relaxed_in": "r²SCAN+rVV10", "starting_structure": "a calculated one from the Alexandria database"}, "values": {"filled_shells": {"Y 4d": {"electrons_per_atom": 2.2, "centre_eV": -2.29, "lower_mark_eV": null, "upper_mark_eV": -0.4}, "Sc 3d": {"electrons_per_atom": 1.7, "centre_eV": -1.49, "lower_mark_eV": -4.8, "upper_mark_eV": -0.2}, "Sb 5s": {"electrons_per_atom": 1.5, "centre_eV": -9.93, "lower_mark_eV": -10.7, "upper_mark_eV": -8.3}, "Sb 5p": {"electrons_per_atom": 3.8, "centre_eV": -3.18, "lower_mark_eV": -4.7, "upper_mark_eV": -1.5}}, "states_at_the_fermi_level_per_eV_per_atom": 0.55, "mean_states_per_eV_per_atom_in_ranges_from_the_fermi_level": {"−1.5 to 0 eV": 0.53, "−0.3 to 0 eV": 0.55, "0 to 0.3 eV": 0.58, "0 to 1.5 eV": 0.76}, "shares_at_the_fermi_level_percent": {"Y 4d": 49, "Sc 3d": 40, "Sb 5p": 3, "the rest": 8}, "states_at_the_fermi_level_per_eV_per_atom_of_its_element": {"Y 4d": 0.66, "Sc 3d": 1.08, "Sb 5s": 0.005, "Sb 5p": 0.042}}, "ground_state": {"method": "r²SCAN+rVV10", "program": "our DFT code", "energy_above_hull_meV_per_atom": 80, "magnetic_order": "ferromagnetic"}, "notes_on_the_results": {"notes": ["Part of Y 4d lies far down, among the s bands, which pull its lower mark down to −7.2 eV, so that isn't given as a value.", "Within 1.5 eV of the Fermi level the density of states, per eV and atom and averaged over about 0.1 eV, is highest (0.96) at +1.15 eV. Within 1.5 eV of the Fermi level it is lowest (0.37) at −1.25 eV.", "The remaining notes are on the crystal's structure and ground state.", "DFT often gives a metal weak moments that the real one lacks, so this one's may not be real."]}, "run_times": {"this_property": ["Our DFT code, r²SCAN+rVV10 single point with density of states (10 atoms, 225 k-points, 1,296-point k-mesh for the density of states, spin-polarised): 52 s on 16 vCPUs (AMD EPYC)."]}}